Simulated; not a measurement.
{"formula": "LaScS3", "space_group": "Pnma", "property": "relaxed structure and formation energy", "method": {"name": "r²SCAN", "program": "dft", "known_error": "On compounds other than oxides and halides in our tests, it missed measured formation enthalpies by 0.06 eV per atom and volumes by 1.6% on average. Its competing phases and elements may have used any of our builds. Put on one zero, their energies agreed within 0.13 meV per atom in nine of ten, but about one magnetic run in fifty ended in another state."}, "notes": ["A learned potential took the relaxation's first steps, and DFT finished it. No distortion of lower symmetry was looked for, except any that an order of spins or orbitals brings, so the crystal may be unstable against one.", "The hull is built from a list of measured and predicted phases of these elements, in the same method. Most of those were relaxed by a learned potential and then loosely by DFT, which in a few left the potential's cell as it was.", "In our tests the cohesive energies of 22 transition metals missed by 0.4 eV per atom on average, and a compound carries its elements' errors in proportion.", "A label such as S1 counts that element's sites, in the structure's order.", "The formation energy is relative to double hcp La, hcp Sc (ferromagnetic in r²SCAN, unlike the real metal; the moments lower that metal by about 40 meV per Sc atom) and orthorhombic S₈.", "Our list of phases has no other structure of this formula, so none was compared.", "The relaxed crystal is itself among the listed phases, one from the Materials Project.", "The gap in r²SCAN is typically 20 to 30% too narrow, by our tests."], "values": {"formation_energy_eV_per_atom": -2.393, "energy_above_hull_meV_per_atom": 0, "cohesive_energy_eV_per_atom": 5.76, "band_gap_eV": 2.06, "gap_is_direct": true, "least_direct_gap_eV": 2.06, "density_g_per_cm3": 4.07, "volume_Å3_per_atom": 22.88, "magnetic_order": "none", "dimensions_of_bonding": 3, "is_polar": false, "nearest_neighbours_Å": {"Sc–S": 2.54, "La–S": 2.88}, "neighbours": {"La": "8 S at 2.88 to 3.36 Å [1 more S at 3.96 Å]", "Sc": "6 S (2 at 2.54, 2 at 2.56 and 2 at 2.60 Å) [ScS₆ octahedron]", "S1": "2 Sc at 2.54 Å (143° apart) and 2 La at 2.88 Å", "S2": "2 Sc at 2.56 and 2.60 Å (142° apart) and 3 La (1 at 2.92, 1 at 3.07 and 1 at 3.36 Å)"}, "shortest_distances_of_other_pairs_Å": {"La–Sc": 3.8}, "lowest_mixture_of_other_formulas": [{"formula": "La3ScS6", "space_group": "Pnnm", "share_of_atoms": 0.667, "formation_energy_eV_per_atom": -2.453, "structure_is_by_analogy": true}, {"formula": "Sc2S3", "space_group": "Fddd", "share_of_atoms": 0.333, "formation_energy_eV_per_atom": -2.197, "structure_is_from": "the Materials Project"}], "energy_above_that_mixture_meV_per_atom": -25}, "structure": {"cell": {"a": 7.205, "b": 9.639, "c": 6.588}, "sites": [["La", "4c", 0.0929, 0.25, 0.4677], ["Sc", "4a", 0, 0, 0], ["S", "4c", 0.468, 0.25, 0.6172], ["S", "8d", 0.1897, 0.558, 0.6825]], "relaxed_in": "r²SCAN", "before_relaxation": {"source": "a calculated one from the Materials Project", "space_group": "Pnma", "cell": {"a": 7.217, "b": 9.649, "c": 6.581}, "sites": [["La", "4c", 0.0938, 0.25, 0.4666], ["Sc", "4a", 0, 0, 0], ["S", "4c", 0.4673, 0.25, 0.6183], ["S", "8d", 0.189, 0.5585, 0.6815]]}}, "notes_on_the_results": {"notes": ["Through its 8 S, La shares faces with 2 Sc, edges with 4 La and 4 Sc, and corners with 6 La and 2 Sc. Through its 6 S, Sc shares faces with 2 La, edges with 4 La, and corners with 2 La and 6 Sc (Sc–S–Sc 142 to 143°).", "No moments survive from a start with parallel spins.", "The band gap is direct, at Γ."]}, "run_times": {"relaxation_and_ground_state": ["r²SCAN single point, 2 runs (20 atoms): 15 s (90 k-points) and 20 s (24 k-points, spin-polarised) on 16 vCPUs (Intel Xeon).", "r²SCAN relaxation (20 atoms, 24 k-points, 5 steps): 54 s on 4 vCPUs (Intel Xeon).", "r²SCAN single point with band energies (20 atoms, 24 k-points, bands at 57 k-points): 35 s on 16 vCPUs (Intel Xeon).", "r²SCAN single point with band energies (20 atoms, 24 k-points, bands at 4 k-points): 10 s on 4 vCPUs (Intel Xeon 6975P-C).", "Together these used 23 vCPU-minutes."]}}